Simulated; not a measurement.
{"title": "Si₂H₆(g) → Si₂H₅* + H*, at the two atoms of one dimer (bare Si and bare Si) on Si₀.₇₅Ge₀.₂₅(001)-2×1, strained to the lattice of Si (−1.0%)", "sort": "dissociative adsorption", "process": "epitaxy on Si₀.₇₅Ge₀.₂₅ from the vapour, or its doping, pretreatment or contamination", "equation": "Si₂H₆(g) → Si₂H₅* + H*", "surface": "Si₀.₇₅Ge₀.₂₅(001)-2×1, strained to the lattice of Si (−1.0%): rows of dimers, eight to a cell. It is clean. The site is the two atoms of one dimer (Si and Si), which are bare. In the equation, * marks a group on the surface.", "molecules": ["disilane"], "series": [{"series": "dissociative adsorption, as the crystal changes (reaction: Si₂H₆(g) → Si₂H₅* + H*; face: (001)-2×1; cover of the other sites: none; strain: that of growth on Si; at the two atoms of one dimer (bare Si and bare Si))", "what_changes": "the crystal", "here": "Si₀.₇₅Ge₀.₂₅"}, {"series": "dissociative adsorption, as the reaction changes (crystal: Si₀.₇₅Ge₀.₂₅; face: (001)-2×1; cover of the other sites: none; strain: that of growth on Si; at the two atoms of one dimer (bare Si and bare Si))", "what_changes": "the reaction", "here": "Si₂H₆(g) → Si₂H₅* + H*"}, {"series": "dissociative adsorption, as the site's atoms change (reaction: Si₂H₆(g) → Si₂H₅* + H*; crystal: Si₀.₇₅Ge₀.₂₅; face: (001)-2×1; cover of the other sites: none; site: the two atoms of one dimer; strain: that of growth on Si)", "what_changes": "the site's atoms", "here": "at the two atoms of one dimer (bare Si and bare Si)"}, {"series": "dissociative adsorption, as the strain changes (reaction: Si₂H₆(g) → Si₂H₅* + H*; crystal: Si₀.₇₅Ge₀.₂₅; face: (001)-2×1; cover of the other sites: none; at the two atoms of one dimer (bare Si and bare Si))", "what_changes": "the strain", "here": "that of growth on Si"}], "method": {"slab": "The slab has 7 atomic layers, and was built, before its strain, at the weighted mean of the r²SCAN+rVV10 lattice constants of Si and Ge. Its atoms are in one fixed random arrangement, apart from the site's, and other arrangements would give other values. Its lowest two layers are held, as is the underside's ending of H. The top's reconstruction and cover were chosen, and weren't tested against others. For this record DFT relaxed all but the 64 held atoms of the slab's 144 (Ge₂₇Si₈₅H₃₂), in a periodic cell of 15.37 by 15.37 Å at 90° (2.36 nm²) that is 27.5 Å high.", "dft": "Plane-wave PAW DFT in our DFT code, with a cutoff of 510 eV (around which the plane waves fade out), the single k-point (0.25, 0.25), Gaussian smearing of 0.02 eV and a dipole correction. Each gas is one molecule in a box, at the same cutoff. Structures were converged on r²SCAN+rVV10's own forces, to 0.03 eV/Å unless a doubt says otherwise, by our optimiser, in which a learned potential only chooses the next point. Each energy is then a single point with a search for lower electronic states, magnetic ones included. The values in HSE06-D3(BJ), rev-vdW-DF2 and RPBE are such single points on r²SCAN+rVV10's structures, and not those methods' own minima or saddles. RPBE has no dispersion term, so can put a state that dispersion binds, as it does a large adsorbed molecule, far too high.", "search": "Paths were searched with the potential PET-MAD (PET-MAD-S 1.6, learned from r²SCAN without spin), with D3(BJ) added. From 2 choices of reacting atoms it relaxed 219 poses with the bonds half made, tried to climb from 32 of them to saddles, and drove the bonds from 20 other starts, and found 17 paths, repeats included. Some of those tries were on this slab with its other bare atoms of group IV capped by H, since the potential can let them catch the fragments. A saddle from there was only a first guess on the bare slab. 3 of the lowest paths were then tried in DFT. The record gives one that runs downhill from the gas if there is one, and otherwise the lowest, preferring those without side reactions. Each saddle has a negative curvature in DFT, and was followed down on both sides. A lower path, or another reaction altogether, may exist. Any barrier between the gas and the path's start wasn't searched for in DFT.", "zero_point_terms": "They are harmonic, from the vibrations of 14 atoms at and around the reacting bonds, with all the others held. Each is for r²SCAN+rVV10's own states, and needn't suit a method whose value is between others.", "warnings": "The optimiser's points go through the program's interface for dynamics, which can warn of a trajectory's energy whenever the search jumps to an unrelated structure. A real change of electronic state at a given structure shows against its single point, and is then listed as a doubt."}, "known_errors": ["This sort of step missed our check against measurements. Against 3 measured activation energies of hydrides' and HCl's sticking on Si(001) and Ge(001), with zero-point terms added and the lowest of our mechanisms for each, r²SCAN+rVV10 was off by 0.33 eV on average (98% of their mean size), and too low in each. On the same structures the error was 0.26 eV (77%) in HSE06-D3(BJ), 0.21 eV (62%) in rev-vdW-DF2, 0.19 eV (57%) in RPBE. An apparent activation energy of sticking is only a rough measure of the saddle's energy from the gas.", "In 94 random steps of this kind, a second search with two to four times the tries found a path more than 0.1 eV lower, or one with no barrier, in 6, where barriers averaged 1.0 eV. Six slower ones hadn't ended, and neither search can find a mechanism that wasn't among its routes.", "On our structures, mostly of non-metals, VASP's single points repeated 133 of r²SCAN+rVV10's barriers to 0.008 eV on average (1% of their mean size), and 159 reaction energies to 0.012 eV (1%). A finer k-mesh moved such values by under 0.01 eV on average (under 1%), and by 0.17 eV at most.", "Energies are electronic ones, extrapolated to no smearing, with no zero-point, thermal or entropy terms and no spin–orbit coupling. They hold for this slab and coverage, and the slab's size wasn't varied for this case."], "reacting_bonds": {"site_and_mechanism": "Si₂H₅ goes to a surface Si atom and H to the other", "bonds_to_form": ["Si146–Si12", "H147–Si11"], "bonds_to_break": ["Si146–H147"]}, "outcome": "One saddle was found on the path.", "values": [{"quantity": "barrier", "definition": "The energy of the saddle less that of the adsorbed complex. The path itself starts 0.08 eV above the latter, and no barrier between those two was calculated.", "eV": {"r²SCAN+rVV10": 0.18, "HSE06-D3(BJ)": 0.24, "rev-vdW-DF2": 0.25, "RPBE": 0.15}, "agreement": "The slab's 3 methods with dispersion span 0.07 eV, or 39% of r²SCAN+rVV10's value.", "zero_point_term_to_add_eV": {"r²SCAN+rVV10": -0.02}}, {"quantity": "saddle's energy from the gas", "definition": "The energy of the saddle less that of the reactants apart. It's negative where the saddle lies below the gas's level.", "eV": {"r²SCAN+rVV10": -0.42, "HSE06-D3(BJ)": -0.57, "rev-vdW-DF2": -0.3, "RPBE": 0.36}, "agreement": "The slab's 3 methods with dispersion agree on the sign, and span 0.27 eV, or 64% of r²SCAN+rVV10's value. RPBE, without dispersion, has the opposite sign to r²SCAN+rVV10.", "zero_point_term_to_add_eV": {"r²SCAN+rVV10": 0.0}}, {"quantity": "reverse barrier", "definition": "The energy of the saddle less that of the path's end.", "eV": {"r²SCAN+rVV10": 2.05, "HSE06-D3(BJ)": 2.06, "rev-vdW-DF2": 1.92, "RPBE": 1.86}, "agreement": "The slab's 3 methods with dispersion span 0.14 eV, or 7% of r²SCAN+rVV10's value.", "zero_point_term_to_add_eV": {"r²SCAN+rVV10": -0.04}}, {"quantity": "largest rise", "definition": "Each method's own largest rise from one state to a later one, between the reactants and the products, among the states that it calculated. In r²SCAN+rVV10 it's from the adsorbed complex to the saddle.", "eV": {"r²SCAN+rVV10": 0.18, "HSE06-D3(BJ)": 0.24, "rev-vdW-DF2": 0.25, "RPBE": 0.36}, "agreement": "The slab's 3 methods with dispersion span 0.07 eV, or 39% of r²SCAN+rVV10's value.", "zero_point_term_to_add_eV": {"r²SCAN+rVV10": -0.02}}, {"quantity": "adsorption energy", "definition": "The energy of the adsorbed complex less that of the reactants apart. It's negative where the gas binds, before it reacts. Only places near the reacting sites were searched.", "eV": {"r²SCAN+rVV10": -0.6, "HSE06-D3(BJ)": -0.81, "rev-vdW-DF2": -0.55, "RPBE": 0.21}, "agreement": "The slab's 3 methods with dispersion agree on the sign, and span 0.26 eV, or 43% of r²SCAN+rVV10's value. RPBE, without dispersion, has the opposite sign to r²SCAN+rVV10.", "zero_point_term_to_add_eV": {"r²SCAN+rVV10": 0.02}}, {"quantity": "reaction energy", "definition": "The energy of the path's end less that of the reactants apart. It's negative where the step releases energy. The product is the minimum in which this path ends, and may not be the lowest.", "eV": {"r²SCAN+rVV10": -2.47, "HSE06-D3(BJ)": -2.63, "rev-vdW-DF2": -2.22, "RPBE": -1.5}, "agreement": "The slab's 3 methods with dispersion agree on the sign, and span 0.41 eV, or 17% of r²SCAN+rVV10's value. RPBE, without dispersion, has the same sign as r²SCAN+rVV10.", "zero_point_term_to_add_eV": {"r²SCAN+rVV10": 0.04}}], "rate_constants": {"about": "log₁₀ of rates in s⁻¹ over one saddle at one site, by harmonic transition-state theory. Each takes its method's energies, and r²SCAN+rVV10's quantum vibrations of the atoms that the zero-point terms cover, with those under 50 cm⁻¹ raised to that. The spread is that of the methods with dispersion. It isn't the whole error, since tunnelling, other paths, anharmonic motion and the other atoms' entropy are left out. None is given where a barrier is too low for the theory, or from a molecule that the method binds by under 3kT. They haven't been checked against measurements, and aren't rates of growth or etching.", "tables": [{"of": "From the gas over the saddle. It's for a free site and an ideal gas at 1 Torr, and holds while adsorbed molecules mostly desorb again. None is given where they would mostly fill the site.", "rates": [{"celsius": 400, "log10_per_second": {"r²SCAN+rVV10": 3.8, "HSE06-D3(BJ)": null, "rev-vdW-DF2": 2.9, "RPBE": -2.0}}, {"celsius": 600, "log10_per_second": {"r²SCAN+rVV10": 3.2, "HSE06-D3(BJ)": 4.1, "rev-vdW-DF2": 2.5, "RPBE": -1.3}, "spread_in_decades": 1.6}, {"celsius": 800, "log10_per_second": {"r²SCAN+rVV10": 2.9, "HSE06-D3(BJ)": 3.6, "rev-vdW-DF2": 2.3, "RPBE": -0.8}, "spread_in_decades": 1.3}, {"celsius": 1000, "log10_per_second": {"r²SCAN+rVV10": 2.7, "HSE06-D3(BJ)": 3.3, "rev-vdW-DF2": 2.2, "RPBE": -0.4}, "spread_in_decades": 1.1}]}, {"of": "From the adsorbed complex over the saddle. The molecule can desorb instead, so this doesn't rank gases by how readily they react.", "rates": [{"celsius": 400, "log10_per_second": {"r²SCAN+rVV10": 10.5, "HSE06-D3(BJ)": 10.0, "rev-vdW-DF2": 10.0, "RPBE": null}, "spread_in_decades": 0.5}, {"celsius": 600, "log10_per_second": {"r²SCAN+rVV10": 10.7, "HSE06-D3(BJ)": 10.4, "rev-vdW-DF2": 10.3, "RPBE": null}, "spread_in_decades": 0.4}, {"celsius": 800, "log10_per_second": {"r²SCAN+rVV10": 10.9, "HSE06-D3(BJ)": 10.6, "rev-vdW-DF2": 10.6, "RPBE": null}, "spread_in_decades": 0.3}, {"celsius": 1000, "log10_per_second": {"r²SCAN+rVV10": 11.0, "HSE06-D3(BJ)": 10.8, "rev-vdW-DF2": 10.7, "RPBE": null}, "spread_in_decades": 0.3}]}, {"of": "Backwards from the path's end over the saddle.", "rates": [{"celsius": 400, "log10_per_second": {"r²SCAN+rVV10": -2.3, "HSE06-D3(BJ)": -2.4, "rev-vdW-DF2": -1.3, "RPBE": -0.9}, "spread_in_decades": 1.1}, {"celsius": 600, "log10_per_second": {"r²SCAN+rVV10": 1.1, "HSE06-D3(BJ)": 1.1, "rev-vdW-DF2": 1.9, "RPBE": 2.2}, "spread_in_decades": 0.8}, {"celsius": 800, "log10_per_second": {"r²SCAN+rVV10": 3.3, "HSE06-D3(BJ)": 3.3, "rev-vdW-DF2": 3.9, "RPBE": 4.2}, "spread_in_decades": 0.6}, {"celsius": 1000, "log10_per_second": {"r²SCAN+rVV10": 4.8, "HSE06-D3(BJ)": 4.8, "rev-vdW-DF2": 5.4, "RPBE": 5.6}, "spread_in_decades": 0.6}]}]}, "notes": ["HSE06-D3(BJ)'s values are less sure, since the program warned of the surface before the step, the saddle, the path's end and the adsorbed complex (dispersion reference change)."], "states": {"about": "All of these are r²SCAN+rVV10's, unless a key names another method. An atom's number is its place in the cell, and a bonded neighbour is any atom within about 1.3 times the sum of the covalent radii, which at a saddle can be a mere contact. Energies count from the surface before the step, with any arriving gas far away. An imaginary wavenumber is from DFT's curvature along a direction that the optimiser's model gave, so its size is a lower limit. Stiff vibrations are the harmonic ones above 1300 cm⁻¹, of the atoms around the reacting bonds alone. Bader's charges are left out where their basins were doubtful, and on a slab with covalent bonds between like atoms, where their signs can mislead. Löwdin's are on another scale, and are too positive by the electrons that their orbitals miss, as their mean shows. A slab's gap and edges are those of the whole thin slab at its k-points, surface states and underside included, so they aren't the material's own. Those points omit Γ, so they can overstate even the slab's gap, and serve only to compare states. Where a molecule has no bound empty level, its LUMO is a state of its box. The dipole is the whole cell's, and is positive where its positive end is on top.", "in_order": [{"state": "the surface before the step", "is": "a minimum", "bonded_neighbours_Å": {"Si11": "Si27 2.32, Si12 2.33, Ge23 2.36", "Si12": "Si11 2.33, Si28 2.38, Si24 2.38"}, "loewdin_charges_e": {"Si11": 0.25, "Si12": -0.13, "mean of all atoms": 0.04}, "gap_eV": {"r²SCAN+rVV10": 0.7, "HSE06-D3(BJ)": 1.08}, "band_edges_from_the_vacuum_eV": {"r²SCAN+rVV10": {"highest_filled": -5.34, "lowest_empty": -4.65}, "HSE06-D3(BJ)": {"highest_filled": -5.5, "lowest_empty": -4.42}}, "dipole_e_Å": -0.27}, {"state": "the arriving gas", "is": "a molecule of Si₂H₆", "lengths_Å": {"Si146–H147": 1.48}, "stiff_vibrations_per_cm": [2209, 2214, 2215, 2216, 2224, 2225], "bonded_neighbours_Å": {"Si146": "H149 1.48, H148 1.48, H147 1.48, Si145 2.34", "H147": "Si146 1.48"}, "loewdin_charges_e": {"Si146": 0.4, "H147": -0.07, "mean of all atoms": 0.05}, "homo_lumo_gap_eV": {"r²SCAN+rVV10": 7.19, "HSE06-D3(BJ)": 7.45}}, {"state": "the adsorbed complex", "is": "a minimum off the path, the lowest that was found with the gas whole, which may lie at another site", "energy_eV": -0.6, "lengths_Å": {"Si146–H147": 1.48, "H148–Si11": 1.81, "Si146–Si11": 3.12}, "stiff_vibrations_per_cm": [1812, 2210, 2218, 2225, 2229, 2247], "bonded_neighbours_Å": {"Si11": "H148 1.81, Si27 2.34, Si12 2.39, Ge23 2.38", "Si146": "H149 1.48, H147 1.48, H148 1.56, Si145 2.34", "H147": "Si146 1.48", "H148": "Si146 1.56, Si11 1.81"}, "loewdin_charges_e": {"Si11": 0.26, "Si146": 0.49, "H147": -0.03, "H148": -0.08, "mean of all atoms": 0.04}, "gap_eV": {"r²SCAN+rVV10": 0.71, "HSE06-D3(BJ)": 1.09}, "dipole_e_Å": 0.05, "other_bonds_since_the_reactants": "Si11–H148 formed"}, {"state": "the path's start", "is": "a minimum", "energy_eV": -0.52, "lengths_Å": {"Si146–Si12": 3.41, "H147–Si11": 1.81, "Si146–H147": 1.56}}, {"state": "the saddle", "is": "a saddle", "energy_eV": -0.42, "lengths_Å": {"Si146–Si12": 2.9, "H147–Si11": 1.62, "Si146–H147": 1.69}, "angles_deg": {"H147–Si146–Si12": 80, "Si146–H147–Si11": 116}, "imaginary_wavenumber_per_cm": 139, "stiff_vibrations_per_cm": [1669, 1748, 2132, 2196, 2221, 2229], "bonded_neighbours_Å": {"Si11": "H147 1.62, Si27 2.33, Si12 2.39, Si146 2.81, Ge23 2.40", "Si12": "Si28 2.35, Si24 2.39, Si11 2.39, Si146 2.90", "Si146": "H148 1.48, H149 1.50, H147 1.69, Si145 2.34, Si11 2.81, Si12 2.90", "H147": "Si11 1.62, Si146 1.69"}, "loewdin_charges_e": {"Si11": 0.23, "Si12": -0.2, "Si146": 0.47, "H147": -0.04, "mean of all atoms": 0.04}, "gap_eV": {"r²SCAN+rVV10": 0.75, "HSE06-D3(BJ)": 1.13}, "dipole_e_Å": 0.07, "other_bonds_since_the_reactants": "Si16–H151 formed"}, {"state": "the path's end", "is": "a minimum", "energy_eV": -2.47, "lengths_Å": {"Si146–Si12": 2.34, "H147–Si11": 1.49, "Si146–H147": 3.93}, "stiff_vibrations_per_cm": [1789, 2153, 2174, 2185, 2206, 2217], "bonded_neighbours_Å": {"Si11": "H147 1.49, Si27 2.35, Si12 2.40, Ge23 2.39", "Si12": "Si146 2.34, Si28 2.35, Si24 2.36, Si11 2.40", "Si146": "H149 1.49, H148 1.49, Si12 2.34, Si145 2.35", "H147": "Si11 1.49"}, "loewdin_charges_e": {"Si11": 0.18, "Si12": 0.02, "Si146": 0.27, "H147": -0.04, "mean of all atoms": 0.04}, "gap_eV": {"r²SCAN+rVV10": 0.73, "HSE06-D3(BJ)": 1.12}, "dipole_e_Å": 0.05, "other_bonds_since_the_reactants": "Si16–H151 formed"}]}, "structures": {"about": "Positions in Å of the reacting groups and the atoms that hold them, with the vacuum along +z. The slab is periodic in its plane, so two bonded atoms may be printed a cell apart. The minima and saddles are r²SCAN+rVV10's.", "the path's start": "Si11 8.67 7.79 14.84; Si12 10.99 7.77 15.35; Si16 10.57 11.45 14.81; Ge23 7.79 5.70 14.07; Si24 11.45 5.87 13.99; Si27 7.85 9.75 13.86; Si28 11.43 9.51 13.83; Si145 10.59 10.10 17.83; Si146 8.79 8.61 17.81; H147 8.07 8.36 16.45; H148 9.24 7.25 18.20; H149 7.66 9.05 18.67; H150 11.74 9.49 18.55; H151 11.13 10.62 16.48; H152 10.17 11.35 18.51", "the saddle": "Si11 8.59 7.78 14.89; Si12 10.95 7.79 15.30; Si16 10.57 11.47 14.82; Ge23 7.81 5.68 14.03; Si24 11.45 5.86 13.99; Si27 7.85 9.75 13.87; Si28 11.41 9.54 13.80; Si145 10.79 10.21 17.74; Si146 9.23 8.48 17.53; H147 8.07 7.96 16.41; H148 9.71 7.22 18.13; H149 8.01 8.91 18.29; H150 12.03 9.65 18.34; H151 11.29 10.87 16.43; H152 10.28 11.38 18.51", "the path's end": "Si11 8.39 7.77 15.14; Si12 10.79 7.72 15.11; Si16 10.53 11.50 14.87; Ge23 7.82 5.73 14.02; Si24 11.43 5.78 13.94; Si27 7.85 9.71 13.94; Si28 11.40 9.59 13.81; Si145 12.25 10.47 17.25; Si146 11.79 8.17 17.18; H147 7.92 7.79 16.56; H148 13.14 7.54 17.29; H149 10.98 7.78 18.37; H150 13.46 10.82 16.47; H151 11.12 11.30 16.56; H152 12.29 11.11 18.59"}, "run_times": ["relaxations with the learned potential PET-MAD and D3(BJ) (144 atoms): 29 s on 8 vCPUs (Intel Xeon).", "r²SCAN+rVV10 relaxation in our DFT code, with the learned potential PET-MAD choosing the steps, 6 runs (144 to 152 atoms): 51 to 236 s each on 16 vCPUs (AMD EPYC).", "r²SCAN+rVV10 single point in our DFT code, with a search for lower electronic states, 9 runs (144 to 152 atoms): 150 to 345 s each on 16 vCPUs (AMD EPYC, Intel Xeon).", "search for the step's paths with the learned potential PET-MAD and D3(BJ), 2 runs (152 to 166 atoms): 2,230 to 3,756 s each on 16 vCPUs (AMD EPYC).", "r²SCAN+rVV10 relaxation of a molecule in our DFT code, with the learned potential PET-MAD choosing the steps (8 atoms): 16 s on 8 vCPUs (AMD EPYC).", "r²SCAN+rVV10 single point of a molecule in our DFT code, with a search for lower electronic states (8 atoms): 25 s on 8 vCPUs (AMD EPYC).", "r²SCAN+rVV10 search for saddles and their ends in our DFT code, with the learned potential PET-MAD choosing the steps (152 atoms): 898 s on 16 vCPUs (AMD EPYC).", "rev-vdW-DF2 single point of a molecule in our DFT code, with a search for lower electronic states (8 atoms): 11 s on 8 vCPUs (AMD EPYC).", "RPBE single point of a molecule in our DFT code, with a search for lower electronic states (8 atoms): 6 s on 8 vCPUs (AMD EPYC).", "HSE06-D3(BJ) single point of a molecule in our DFT code, with a search for lower electronic states (8 atoms): 13 s on 8 vCPUs (AMD EPYC).", "rev-vdW-DF2 single point in our DFT code, with a search for lower electronic states (144 atoms): 76 s on 16 vCPUs (AMD EPYC).", "RPBE single point in our DFT code, with a search for lower electronic states (144 atoms): 84 s on 16 vCPUs (AMD EPYC).", "HSE06-D3(BJ) single point in our DFT code, with a search for lower electronic states (144 atoms): 30 s on one H200.", "rev-vdW-DF2 single points on 3 structures in our DFT code, with a search for lower electronic states (152 atoms): 242 s on 16 vCPUs (AMD EPYC).", "RPBE single points on 3 structures in our DFT code, with a search for lower electronic states (152 atoms): 196 s on 16 vCPUs (AMD EPYC).", "HSE06-D3(BJ) single points on 3 structures in our DFT code, with a search for lower electronic states (152 atoms): 82 s on one H200.", "r²SCAN+rVV10 force constants by finite differences in our DFT code, 4 runs (144 to 152 atoms): 445 to 1,510 s each on 16 vCPUs (AMD EPYC).", "r²SCAN+rVV10 force constants by finite differences in our DFT code (8 atoms): 80 s on 8 vCPUs (AMD EPYC)."]}